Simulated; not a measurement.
{"formula": "Li5AlO4", "space_group": "Pbca", "property": "point defect", "of": {"defect": "F on O's site", "site": ["O", "8c", 0.2321, 0.243, 0.7519]}, "method": {"name": "r²SCAN supercell at one k-point, searched from several starting structures in PBEsol, corrected for its size, and set against HSE06's band edges", "program": "VASP 6.6.1, with our DFT code for the band edges and the permittivity, and pydefect 0.10.1 for the correction"}, "notes": ["The remaining notes are on the crystal's structure and ground state.", "The gap in r²SCAN is typically 20 to 30% too narrow, by our tests."], "caution": "Some of these results are doubtful; see the notes after them.", "values": {"host_band_gap_eV": 6.63, "stable_charges": [1, 0, -1], "transition_levels": [{"charges": "+1/0", "above_valence_band_eV": 5.64, "below_conduction_band_eV": 0.98}, {"charges": "0/-1", "above_valence_band_eV": 5.69, "below_conduction_band_eV": 0.94}], "formation_energy_with_fermi_level_at_valence_band_top_eV": {"+1": -3.3, "0": 2.34, "-1": 8.03}, "formation_energy_with_fermi_level_in_mid_gap_eV": 0.01, "growth_for_these_energies": {"favours_the_defect": "most", "chemical_potentials_from_elements_at_0_K_eV": {"F": -6.19, "O": -5.73}, "in_equilibrium_with": ["solid LiAlO₂ from the Materials Project", "solid Li₃Al₂ from the Materials Project", "solid LiF from the Materials Project"]}, "unpaired_electrons": {"+1": 0, "0": 1, "-1": 0}, "capture_of_a_carrier": {"charge_before": 0, "captures": "hole", "zero_phonon_line_eV": 5.65, "relaxation_energy_eV": 2.19, "mean_phonon_energy_meV": 55, "huang_rhys_factor": 39.6, "classical_barrier_to_nonradiative_capture_eV": 1.36, "emission_peak_if_radiative_eV": 3.45, "emission_width_at_300_K_eV": 0.92}}, "structure": {"cell": {"a": 8.909, "b": 9.066, "c": 9.032}, "sites": [["Li", "8c", 0.0992, 0.1445, 0.1269], ["Li", "8c", 0.1026, 0.6589, 0.8816], ["Li", "8c", 0.1315, 0.621, 0.1466], ["Li", "8c", 0.1384, 0.1018, 0.3856], ["Li", "8c", 0.1669, 0.6196, 0.6058], ["Al", "8c", 0.1162, 0.123, 0.8559], ["O", "8c", 0.0005, 0.2425, 0.9632], ["O", "8c", 0.0061, 0.5104, 0.7474], ["O", "8c", 0.2321, 0.243, 0.7519], ["O", "8c", 0.2387, 0.038, 0.9855]], "relaxed_in": "r²SCAN", "starting_structure": "a calculated one from the Materials Project"}, "ground_state": {"method": "r²SCAN", "program": "our DFT code", "energy_above_hull_meV_per_atom": 0, "magnetic_order": "none"}, "notes_on_the_results": {"notes": ["Charges from +1 to −1 were calculated, in a supercell of 80 atoms whose images lie 8.9 Å apart. There, at one mean-value k-point, away from Γ, VASP relaxed 14 defect structures with PBEsol, and then, with r²SCAN, the best at each charge that the defect held. A relaxation stops, often at its first step in the second functional, once it is predicted to gain under 4 meV more in the first or 8 meV in the second, and that gain is counted. One that runs out of steps may have up to 50 meV left. The size correction (after Kumagai and Oba) uses a static permittivity of 6.5 to 7.0 by axis. Of three sites it is on the one that is lowest at a charge of +1, by 0.00 and 0.05 eV in PBEsol. Its other charges were started only there, and on another site its levels may differ. Of the four sites that O has, only three were calculated.", "Aligned by the mean electrostatic potential, HSE06's valence-band top lies 0.83 eV below r²SCAN's, and its conduction-band bottom 0.18 eV above r²SCAN's, whose gap is 5.62 eV with the supercell's settings. Unless it is said below, a deep level stays put while those edges move, so its depth changes by that edge's shift.", "At a charge of +1, it has 1 Al at 1.83 Å and 4 Li at 2.04 to 2.26 Å, where O had 1 Al at 1.77 Å and 5 Li at 1.93 to 2.03 Å (of which 1 Li is now 2.32 Å away). At a charge of 0, with one unpaired electron and 55% of the atoms' spin on one Al, one O and one F, it has 4 Li at 1.89 to 2.10 Å and 1 Al at 2.27 Å, where O had 1 Al at 1.77 Å and 5 Li at 1.93 to 2.03 Å (of which 1 Li is now 2.35 Å away), and lies 0.6 Å off the site. At a charge of −1, it has 3 Li at 1.80 to 1.87 Å, where O had 1 Al at 1.77 Å and 5 Li at 1.93 to 2.03 Å (of which 2 Li are now 2.57 to 2.72 Å away and 1 Al is now 2.71 Å away), and lies 1.2 Å off the site.", "At a charge of 0 the defect can capture a hole from the valence-band top, which frees 5.65 eV. The atoms then move, by 3.4 amu^½ Å in mass-weighted distance, and give 2.19 eV to phonons, so the emission peaks at 3.45 eV. Of that relaxation, 0.47 eV is the correction for the cell's size, mostly for the ions' polarisation beyond it. The motion and its forces are only those within the cell. By the forces that set off that motion, the phonons' mean energy is 55 meV, and so the Huang–Rhys factor is 40. That makes the band 0.82 eV wide at half its height in the cold, and 0.92 eV at 300 K. The two states' parabolas cross 1.4 eV up, which is the classical barrier to capture without light. Any error in HSE06's gap passes into these energies. Stiff modes rule the phonons' mean energy, so the Huang–Rhys factor is a lower bound. The hole is taken from its band's edge, though by this method it first traps itself in this crystal, by 0.85 eV, which would lower the zero-phonon line by as much. In our tests in GaN, this method's emission peaks were 0.15 to 0.9 eV too low.", "F₂ and O₂ are taken as no richer than at 1000 K and 1 bar, and all else is at 0 K. With the Fermi level less than 3.30 eV above the valence-band top its energy is below zero, so it would form until it had pushed the Fermi level back.", "The charge 0 is stable by only 0.02 eV, which is within this method's error, so it may not be stable at all. Only the nearest neighbours are listed, so longer bonds may be left out. HSE06 often makes so wide a gap too narrow, by a few tenths of an eV or, in the widest, by over 2 eV, so levels may lie further from one edge or both than is given, and one just inside the true gap may be missed. The edges' error also passes into the formation energies of charged states, and of those with a shallow or localised carrier."], "on_the_method": {"known_error": "Twenty donors' levels were 0.15 eV from measured ones on average, but the seven deeper than 0.1 eV were 0.4 off and the worst 1.4; formation energies were 0.5 eV off for Schottky and Frenkel pairs, nearly all in halides, and a like calculation of neutral oxygen vacancies was 0.8 eV off."}}, "run_times": {"this_property": ["Our DFT code, r²SCAN single point (80 atoms, 3×3×3 k-mesh): 9 s on 16 vCPUs (AMD EPYC).", "Our DFT code, HSE06 single point (80 atoms, 8 k-points): 1.8 min on 32 vCPUs (AMD EPYC).", "Our DFT code, r²SCAN single point with band energies (80 atoms, 36 k-points, bands at 4 k-points): 13 s on 16 vCPUs (AMD EPYC).", "Our DFT code, r²SCAN DFPT Γ-point phonons, permittivity and Born charges with their ground state (80 atoms, 3×3×3 k-mesh, further k-points of its own for the field's response): 3.8 min on 16 vCPUs (AMD EPYC).", "pydefect, finite-size charge corrections, 15 runs: 2 to 3 s each on 4 vCPUs (Intel Xeon), summing to 33 s.", "Its runs, timed or not, include those on the perfect crystal, and any on an element, but not those behind its hull of competing phases."]}}